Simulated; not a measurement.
{"formula": "Ag2In2GeSe6", "space_group": "Cc", "property": "the band gap in LAK, TASK, mTASK or HLE17, semilocal stand-ins for a hybrid", "method": {"name": "a meta-GGA made for gaps, starting from the crystal as relaxed in r²SCAN+rVV10", "program": "VASP 6.6.1", "settings": {"functional": "HLE17"}, "run_in": "HLE17", "in_general": "Each meta-GGA is self-consistent on the ground state's structure and magnetic order, without spin–orbit coupling. Against measured gaps, our mean signed errors for s–p semiconductors and for insulators over 4.5 eV were: TASK +0.1 and −0.5 eV, mTASK +0.4 and +0.5, LAK −0.2 and −2.4, HLE17 −0.3 and −1.7, and r²SCAN −0.6 and −2.5. All were low for oxides with empty d shells, and TASK averaged −0.7 in oxides and fluorides. VASP gives the levels, and our own scripts find the band edges. Any check in GPAW calls Libxc through a wrapper of our own for LAK and HLE17, and makes some of its PAW files afresh.", "caveats": ["HLE17's authors scaled its exchange and correlation empirically, partly to match semiconductors' measured band gaps, and this crystal may have been among those used."]}, "values": {"band_gap_in_HLE17_in_eV": 1.14, "excess_of_the_least_direct_gap_over_the_band_gap_in_HLE17_in_eV": 0}, "structure": {"cell": {"a": 12.758, "b": 7.512, "c": 12.707, "beta": 109.69}, "sites": [["Ag", "4a", 0, 0.0906, 0], ["Ag", "4a", 0.2044, 0.2883, 0.6659], ["In", "4a", 0.0231, 0.4051, 0.3102], ["In", "4a", 0.3406, 0.0632, 0.0084], ["Ge", "4a", 0.2747, 0.2364, 0.2502], ["Se", "4a", 0.0135, 0.2612, 0.4942], ["Se", "4a", 0.1953, 0.0082, 0.8072], ["Se", "4a", 0.1967, 0.2666, 0.0567], ["Se", "4a", 0.2305, 0.4863, 0.3374], ["Se", "4a", 0.3941, 0.2347, 0.6217], ["Se", "4a", 0.4674, 0.2455, 0.2949]], "relaxed_in": "r²SCAN+rVV10", "starting_structure": "a measured one from the Crystallography Open Database"}, "notes_on_the_results": {"notes": ["Band gap in HLE17, by VASP, on the structure that r²SCAN+rVV10 gave: 1.14 eV, direct, at Γ.", "Band gap in r²SCAN+rVV10 itself, by our DFT code in the ground state: 0.77 eV, direct, at Γ."]}, "run_times": {"this_calculation": ["VASP, HLE17 ground state and band-edge search (22 atoms, 32 k-points): 31 min on 16 vCPUs (AMD EPYC)."]}}